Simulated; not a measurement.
{"formula": "Ho2O3", "space_group": "C2/m", "property": "effective masses", "method": {"name": "r²SCAN without spin–orbit coupling or phonons, as the bare bands' conductivity masses, averaged over each edge's carriers at 300 K", "program": "Our DFT code and BoltzTraP2 26.3.1"}, "notes": ["A carrier's mass is the harmonic mean over directions.", "The distance to the next band is the least at one k-point, among the states within 0.1 eV of the edge.", "Real 4f levels, which are left out, can lie within the gap, and then take the place of a band edge.", "Coordinates of k are in the reciprocal axes of the conventional cell.", "The remaining notes are on the crystal's structure and ground state.", "A real form can lie above another if it is made at high pressure or temperature. DFT can also misrank two forms, as r²SCAN puts rutile above anatase, and hcp Co above bcc.", "Ho is calculated as trivalent, with its 4f electrons held in the core, so their moment and levels are left out. Its PAW file is pslibrary's, regenerated with an added f projector that was set by agreement with VASP.", "The gap in r²SCAN is usually too narrow, but the 4f levels that are left out, above all Pr's and Tb's, can really lie inside a wide gap, and make the real one narrower still."], "caution": "Some of these results are doubtful; see the notes after them.", "structure": {"cell": {"a": 13.844, "b": 3.458, "c": 8.539, "beta": 100.11}, "sites": [["Ho", "4i", 0.1351, 0, 0.4868], ["Ho", "4i", 0.1908, 0, 0.1373], ["Ho", "4i", 0.4671, 0, 0.1866], ["O", "2a", 0, 0, 0], ["O", "4i", 0.029, 0, 0.6565], ["O", "4i", 0.2935, 0, 0.3767], ["O", "4i", 0.3253, 0, 0.0303], ["O", "4i", 0.3722, 0, 0.7178]], "relaxed_in": "r²SCAN", "starting_structure": "a calculated one from the Materials Project"}, "values": {"electron_mass_mₑ": 1.1, "electron_masses_by_direction_mₑ": {"at 17° from [10−1]": 0.79, "along b": 1.2, "at 10° from [101]": 1.5}, "electron_density_of_states_mass_mₑ": 1.1, "effective_density_of_conduction_states_at_300_K_per_cm3": 2.8e+19, "conduction_bottom_at": "zone-boundary point k = (1, 0, 0)", "distance_to_the_next_conduction_band_eV": 0.72, "hole_mass_mₑ": 3.1, "hole_masses_by_direction_mₑ": {"along b": 2.3, "at 20° from the normal to the bc plane": 2.9, "at 20° from c": 5.5}, "hole_density_of_states_mass_mₑ": 3.9, "effective_density_of_valence_states_at_300_K_per_cm3": 2e+20, "valence_top_at": "Γ", "distance_to_the_next_valence_band_eV": 0.0}, "ground_state": {"method": "r²SCAN", "program": "our DFT code", "energy_above_hull_meV_per_atom": 31, "magnetic_order_without_4f_moments": "none"}, "notes_on_the_results": {"notes": ["The remaining notes are on the crystal's structure and ground state.", "The crystal lies 31 meV per atom above another structure of this formula, a measured one (COD 2101512) in space group Ia-3."], "on_the_method": {"known_error": "We have no test on bands as narrow as its holes', whose masses depend strongly on the functional, and whose real carriers often hop as small polarons."}}, "run_times": {"this_property": ["Our DFT code, r²SCAN single point with band energies, 5 runs (15 atoms, 60 k-points): from 10 s (bands at 69 k-points) to 15 s (bands at 320 k-points) on 16 vCPUs (AMD EPYC), summing to 59 s.", "Our DFT code, r²SCAN single point with band energies (15 atoms, 60 k-points, bands at 10 k-points): 12 s on 4 vCPUs (AMD EPYC).", "BoltzTraP2, band interpolation and Boltzmann transport (15 atoms, 7 bands, 603 irreducible k-points): 37 s on 4 vCPUs (AMD EPYC).", "Together these used 19 vCPU-minutes."]}}